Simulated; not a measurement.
{"formula": "Sr2Au3Sn4Bi", "space_group": "P-4m2", "property": "Mössbauer parameters", "of": {"nucleus": "119Sn"}, "method": {"name": "r²SCAN", "program": "dft", "known_error": "In our tests its isomer shifts missed 27 measured ones by 0.12 mm/s on average, and its splittings were typically a quarter off, and too large for tin(II)."}, "notes": ["The parameters are for atoms at rest. Velocities are for the γ ray of 23.87 keV. The splitting has the sign of eQVzz, for the excited level's tabulated quadrupole moment Q of −132 mb (Stone, IAEA, INDC(NDS)-0833, 2021). A site's number counts its element's sites in the structure's order.", "The isomer shift is against CaSnO₃ or SnO₂, from the density at the nucleus by a straight line that is fitted to the measured shifts of 27 sites. How well it ranks similar crystals hasn't been tested.", "Spin–orbit coupling is left out, which can move the gradients at and beside Au, Sn and Bi. In our tests it moved some heavy elements' by next to nothing, and Bi's in Bi₂Se₃ by over half.", "The remaining notes are on the crystal's structure and ground state.", "r²SCAN puts grey tin, the reference for Sn, about 0.1 eV per atom too far below white tin, the metal (against the real difference in Mehl et al., arXiv:2010.07168). So a metal's formation energy can be about 0.1 eV too high for each Sn atom, as our fit to measured intermetallics also finds, with a wide scatter. That changes its energy above the hull only where elemental Sn is a competing phase."], "structure": {"cell": {"a": 4.86, "c": 11.503}, "sites": [["Sr", "2g", 0, 0.5, 0.2618], ["Au", "1a", 0, 0, 0], ["Au", "2g", 0, 0.5, 0.6234], ["Sn", "1c", 0.5, 0.5, 0.5], ["Sn", "1d", 0, 0, 0.5], ["Sn", "2g", 0, 0.5, 0.8547], ["Bi", "1b", 0.5, 0.5, 0]], "relaxed_in": "r²SCAN", "starting_structure": "a calculated one from the Alexandria database"}, "values": {"sites": {"Sn1": {"isomer_shift_mm_per_s": 2.17, "quadrupole_splitting_mm_per_s": 0.93, "Vzz_1e21_V_per_m2": -11.2, "asymmetry": 0, "Vzz_axis": "along c"}, "Sn2": {"isomer_shift_mm_per_s": 2.22, "quadrupole_splitting_mm_per_s": 1.11, "Vzz_1e21_V_per_m2": -13.3, "asymmetry": 0, "Vzz_axis": "along c"}, "Sn3": {"isomer_shift_mm_per_s": 2.11, "quadrupole_splitting_mm_per_s": -1.04, "Vzz_1e21_V_per_m2": 12.2, "asymmetry": 0.39, "Vzz_axis": "at right angles to c"}}, "mean_isomer_shift_mm_per_s": 2.15}, "ground_state": {"method": "r²SCAN", "program": "dft", "energy_above_hull_meV_per_atom": 99, "magnetic_order": "none"}, "notes_on_the_results": {"notes": ["By Löwdin's projections, Sn1's valence shell holds 1.53 s and 2.85 p electrons, of which the p orbital along the axis of Vzz holds 1.09 electrons, and the two across it 0.88 each on average; Sn2's valence shell holds 1.55 s and 2.81 p electrons, of which the p orbital along the axis of Vzz holds 1.09 electrons, and the two across it 0.86 each on average; Sn3's valence shell holds 1.49 s and 2.91 p electrons, of which the p orbital along the axis of Vzz holds 0.81 electrons, and the two across it 1.05 each on average. These counts move charge from anions to cations, so they compare only between sites with like neighbours, and to about 0.03 electron. In our tests such counts followed large changes of a gradient, but not always those of about 10%. In a few test crystals an s electron was worth about +3.6 mm/s of shift, and a p electron −0.4."]}, "run_times": {"this_property": ["r²SCAN single point with electric field gradients, 2 runs (10 atoms): 16 s (726 k-points) and 26 s (1,440 k-points) on 16 vCPUs (AMD EPYC).", "r²SCAN single point (10 atoms, 294 k-points): 41 s on 4 vCPUs (AMD EPYC).", "Together these used 14 vCPU-minutes."]}}